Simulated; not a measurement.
{"formula": "Ba6SnN2", "space_group": "C2/c", "property": "electric field gradients and quadrupole couplings", "method": {"name": "r²SCAN+rVV10", "program": "dft", "known_error": "In our tests on 74 crystals, 83 quadrupole couplings of various elements lay typically 10% from the measured ones, and within 25% four times in five, though small ones can be far off."}, "notes": ["The gradients are for atoms at rest. Vzz is the tensor's principal value of largest size. A coupling is the size of eQVzz/h, for the isotope's tabulated quadrupole moment Q (Stone, IAEA, INDC(NDS)-0833, 2021). A site's number counts its element's sites in the structure's order.", "Spin–orbit coupling is left out, which can move the gradients at and beside Sn. In our tests it moved some heavy elements' by next to nothing, and Bi's in Bi₂Se₃ by over half."], "caution": "Some of these results are doubtful; see the notes after them.", "values": {"sites": {"Ba1": {"Vzz_1e21_V_per_m2": 17.8, "asymmetry": 0.95, "isotope": "137Ba", "quadrupole_coupling_size_MHz": 101, "highest_NQR_line_MHz": 57.9}, "Ba2": {"Vzz_1e21_V_per_m2": 12.3, "asymmetry": 0.66, "isotope": "137Ba", "quadrupole_coupling_size_MHz": 70.3, "highest_NQR_line_MHz": 37.6}, "Ba3": {"Vzz_1e21_V_per_m2": 9.5, "asymmetry": 0.97, "isotope": "137Ba", "quadrupole_coupling_size_MHz": 54.2, "highest_NQR_line_MHz": 31.1}, "Sn": {"Vzz_1e21_V_per_m2": 4.93, "asymmetry": 0.1}, "N": {"Vzz_1e21_V_per_m2": -1.64, "asymmetry": 0.38, "Vzz_axis": "at 24° to its shortest bond (to Ba)", "isotope": "14N", "quadrupole_coupling_size_MHz": 0.812, "highest_NQR_line_MHz": 0.686}}}, "structure": {"cell": {"a": 14.738, "b": 13.518, "c": 6.957, "beta": 106.99}, "sites": [["Ba", "8f", 0.1134, 0.1022, 0.0753], ["Ba", "8f", 0.1276, 0.4276, 0.763], ["Ba", "8f", 0.2297, 0.1394, 0.6483], ["Sn", "4e", 0, 0.3238, 0.25], ["N", "8f", 0.2352, 0.0093, 0.3808]], "relaxed_in": "r²SCAN+rVV10", "starting_structure": "a calculated one from the Alexandria database"}, "ground_state": {"method": "r²SCAN+rVV10", "program": "dft", "energy_above_hull_meV_per_atom": 72, "magnetic_order": "none"}, "notes_on_the_results": {"notes": ["By Löwdin's projections, N's p orbital along the axis of Vzz holds 1.38 electrons, and the two across it 1.36 each on average. These counts move charge from anions to cations, so they compare only between sites with like neighbours, and to about 0.03 electron. In our tests an imbalance of under 0.2 electron followed the gradient poorly.", "Where the asymmetry is near 1, Vzz's sign and axis say little.", "The remaining notes are on the crystal's structure and ground state.", "No moments are counted, by the atomic spheres and the net moment, but the run that gives the ground state's energy is spin-polarised, which the real crystal may not be. Its spin density's absolute value adds up to 0.16 μB per atom. Other results here may be for a state without spin."]}, "run_times": {"this_property": ["r²SCAN+rVV10 single point with electric field gradients (18 atoms, 144 k-points): 32 s on 16 vCPUs (Intel Xeon).", "r²SCAN+rVV10 single point (18 atoms, 144 k-points, spin-polarised): 4.0 min on 16 vCPUs (Intel Xeon).", "Together these used 73 vCPU-minutes."]}}